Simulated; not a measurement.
{"material": "amorphous SiO₂/largely crystalline HfO₂ with an oxide layer of 75% Ta and 25% Ca", "family": "dipole layers between amorphous silica and largely crystalline hafnia", "design": {"dopant": "Ca", "codopant": "Ta", "share": 75}, "added_cations_1e14_per_cm2": {"Ca": 1.81, "Ta": 5.44}, "method": "Learned potentials made this structure. NEP89 quenched the two films, and PET-MAD relaxed them, and then, with every mass set to 25 u, melted the middle of the stack at 5000 K, held it at 3200 K for 4.5 ps, cooled it to 1400 K in 9 ps and then to 100 K, and relaxed it. r²SCAN at 500 eV (PAW, Γ point, dipole correction) then relaxed it for up to 12 steps, towards 0.12 eV/Å. Atoms tagged 0 stayed where the potentials put them, and those tagged 2 moved as one body. The undoped stacks' and crystalline oxides' values were calculated beforehand in the DFT code, with the same PAW files. A threshold shift is the vacuum step of a blank, which is the same stack with a layer of HfO₂, less this stack's.", "check_against_measurements": "This method missed its check: for six elements, differences between mean shifts were 0.32 V off, where 0.25 was allowed and predicting no change gives 0.44. That supports a large change's direction, and not its size. The other quantities are unchecked. No measured shift was compared for Ca.", "limits": "There is no silicon channel, gate metal or fixed charge, and the layer was put at the interface by hand. The potentials have no explicit long-range electrostatics. PET-MAD's energies favour large dipoles more than r²SCAN's do, so it probably exaggerates differences between layers. The slab's free faces can set its gap. The melt's height is fixed by an assumed volume for each oxide, which the added thickness mostly repeats.", "note": "This is one small glass. Its step scatters from glass to glass by 0.6 to 1.2 V, depending on the layer, so only the mean of many is a prediction. A state's shares are as the DFT code divides it among the atoms, and another division would give other shares.", "zero_of_the_shifts": "The blank only adds HfO₂ to HfO₂, which should shift nothing, yet its vacuum step lies 0.26 ± 0.05 V from that of the stack with no layer, for an unknown cause. So the zero of these shifts is unsure by about that much, and those from the blank were mostly more negative than the measured ones.", "threshold_shift_of_all_cells_V": {"mean": -0.268, "standard_error": 0.07, "cells": 128, "mean_from_the_stack_with_no_layer": -0.003}, "r2SCAN": {"vacuum_step_hafnia_less_silica_eV": -2.822, "slab_gap_eV": 2.685, "highest_filled_state_shares": {"Si": 0.05, "O": 0.95, "Hf": 0.0, "Ta": 0.0, "Ca": 0.0}, "lowest_empty_state_shares": {"Si": 0.0, "O": 0.36, "Hf": 0.12, "Ta": 0.51, "Ca": 0.01}, "threshold_shift_V": 0.97, "largest_force_left_eV_per_angstrom": 0.082, "dopants": {"Ca": {"effective_coordination_number": 5.69, "oxygen_bond_angstrom": 2.421, "share_of_its_oxygens_on_Si": 0.08, "share_of_its_oxygens_on_Hf": 0.5}, "Ta": {"effective_coordination_number": 4.51, "oxygen_bond_angstrom": 1.915, "share_of_its_oxygens_on_Si": 0.14, "share_of_its_oxygens_on_Hf": 0.41}}, "Si_O_Si_bridges": 47, "oxygens_on_one_Si": 3, "O_O_bonds": 0}, "structure_from_the_learned_potentials": {"cell_angstrom": [10.5, 10.5, 29.0], "elements": "Si Si Si O O O O O Si O O O O O O O O O Si O Si O O O Si O O O O O Si O Si O O Si Si O Si Si Si O O O Si O O O Si O O Si O Si Si O O O O O O O O Si O O O Si Si O Si Si Hf O O Hf Hf O Hf O O O O O O Hf O Hf O Hf Hf O O Hf Hf O O O O Hf O O Hf O O O O Hf Hf Hf O Hf O O O O O Hf O O O O O Hf O Hf Hf O Hf O O O Hf O Hf O O O O O Hf O O O O O O O O O O O Ta O Ca O O O Ta O Ta O Ca Ta Ta O O Ta O", "tags": "1010001100100101101101001010101101011000111101100110110100011001010110001221222122211212222212121222111211211122111121211121212211112222212111211111111111111111111111111", "positions_angstrom": [[5.128, 9.363, 10.425], [5.356, 6.507, 5.627], [5.515, 1.582, 8.952], [4.18, 5.397, 5.466], [1.628, 4.806, 5.394], [1.114, 8.47, 7.561], [4.738, 2.405, 10.109], [5.092, 3.874, 12.154], [8.049, 5.33, 5.839], [6.78, 2.412, 8.292], [2.644, 5.067, 12.065], [6.089, 2.103, 5.775], [2.906, 4.525, 7.69], [2.129, 2.05, 12.985], [0.042, 10.028, 5.762], [9.073, 3.381, 11.672], [4.886, 6.387, 12.348], [6.75, 5.894, 5.033], [3.03, 5.574, 8.899], [5.861, 9.311, 11.859], [1.043, 8.726, 5.969], [5.49, 8.046, 9.539], [2.514, 9.02, 5.409], [9.442, 9.755, 8.095], [0.188, 1.826, 9.342], [4.476, 9.098, 7.313], [3.498, 9.321, 10.593], [7.927, 3.803, 6.347], [1.671, 10.08, 12.333], [8.487, 1.21, 6.544], [9.773, 4.304, 10.586], [1.391, 1.327, 10.374], [0.017, 8.71, 8.719], [0.021, 5.426, 11.55], [3.513, 2.834, 5.753], [1.156, 1.114, 11.989], [8.664, 1.731, 11.519], [0.571, 7.324, 5.308], [4.574, 1.642, 6.126], [4.758, 7.742, 8.147], [5.596, 2.474, 11.498], [9.264, 1.316, 9.977], [5.757, 0.11, 9.602], [5.288, 1.293, 12.581], [0.358, 5.767, 5.747], [0.25, 3.433, 9.581], [0.852, 9.186, 10.004], [5.62, 6.753, 7.209], [9.351, 6.058, 8.273], [1.678, 5.784, 9.729], [8.868, 5.065, 9.453], [4.083, 9.208, 5.732], [4.21, 5.22, 9.977], [1.505, 5.98, 11.326], [9.804, 0.37, 6.966], [9.679, 7.406, 9.089], [4.896, 7.964, 5.008], [0.142, 5.61, 7.368], [4.504, 1.344, 7.731], [7.1, 2.31, 11.019], [1.168, 4.186, 14.978], [0.369, 1.413, 7.671], [4.37, 0.25, 5.308], [4.205, 5.101, 11.594], [9.456, 5.36, 5.012], [1.814, 7.518, 11.748], [3.315, 7.041, 8.313], [1.994, 9.018, 11.139], [6.357, 0.058, 12.805], [8.207, 6.273, 7.159], [3.06, 4.377, 6.067], [7.349, 2.369, 6.755], [6.502, 7.63, 18.509], [9.896, 5.207, 23.936], [6.399, 8.014, 23.991], [8.185, 10.274, 19.878], [1.149, 9.165, 23.56], [9.898, 10.457, 23.937], [8.146, 3.914, 23.565], [6.276, 3.266, 16.553], [1.148, 7.695, 22.17], [1.146, 5.17, 21.978], [2.896, 5.207, 23.932], [9.892, 3.782, 19.925], [6.924, 8.096, 16.446], [2.898, 1.331, 22.462], [1.279, 3.556, 18.232], [8.149, 9.164, 23.565], [6.394, 2.764, 23.992], [6.396, 1.328, 22.467], [1.147, 3.915, 23.56], [8.145, 2.443, 22.178], [5.142, 5.949, 17.998], [2.898, 6.581, 22.462], [8.252, 5.016, 19.971], [4.656, 10.42, 21.979], [4.432, 0.973, 18.435], [2.898, 8.017, 23.987], [4.653, 5.171, 21.98], [4.648, 3.915, 23.562], [2.87, 3.749, 20.205], [2.921, 6.259, 20.079], [1.205, 10.135, 19.841], [8.148, 7.694, 22.176], [6.375, 8.966, 20.059], [6.247, 0.424, 16.82], [8.146, 5.168, 21.982], [9.923, 7.716, 18.788], [7.917, 4.529, 16.882], [2.888, 2.303, 18.736], [4.65, 7.695, 22.174], [9.895, 1.329, 22.465], [2.919, 9.044, 19.86], [9.913, 6.317, 20.351], [1.085, 1.322, 15.524], [4.904, 8.753, 17.965], [8.147, 10.418, 21.982], [6.295, 1.878, 18.152], [6.397, 5.205, 23.939], [8.284, 1.144, 18.366], [9.371, 5.921, 15.907], [0.898, 8.852, 18.094], [1.146, 10.42, 21.978], [10.041, 2.272, 18.514], [9.9, 8.016, 23.988], [4.623, 10.067, 19.848], [4.651, 9.165, 23.563], [1.145, 2.444, 22.171], [1.179, 4.887, 19.821], [9.975, 9.038, 20.272], [6.412, 1.068, 20.209], [0.703, 6.12, 18.185], [6.399, 6.578, 22.466], [4.648, 2.445, 22.173], [9.897, 6.58, 22.464], [6.398, 10.455, 23.941], [2.899, 10.457, 23.93], [9.533, 8.746, 15.209], [2.895, 2.767, 23.986], [8.261, 8.757, 18.446], [4.505, 5.057, 19.831], [2.837, 1.067, 20.374], [9.898, 2.766, 23.989], [9.913, 1.064, 20.32], [7.862, 0.529, 12.47], [7.384, 3.71, 18.786], [6.51, 5.547, 15.702], [4.635, 3.504, 18.465], [1.45, 7.172, 15.691], [10.13, 1.307, 12.387], [1.194, 1.049, 18.364], [3.506, 9.994, 15.906], [1.064, 5.564, 16.32], [3.515, 2.866, 16.124], [1.178, 9.55, 15.627], [4.698, 7.743, 15.029], [9.387, 3.294, 16.892], [2.901, 5.339, 16.926], [5.523, 6.429, 14.128], [6.38, 6.129, 20.27], [8.316, 7.459, 15.325], [6.109, 10.012, 14.315], [2.911, 7.613, 17.999], [5.265, 9.57, 15.969], [4.698, 4.519, 16.5], [4.353, 4.953, 14.692], [8.213, 6.163, 18.263], [2.107, 2.568, 14.813], [7.337, 7.108, 13.758]]}, "structure_after_r2SCAN": {"cell_angstrom": [10.5, 10.5, 29.0], "elements": "Si Si Si O O O O O Si O O O O O O O O O Si O Si O O O Si O O O O O Si O Si O O Si Si O Si Si Si O O O Si O O O Si O O Si O Si Si O O O O O O O O Si O O O Si Si O Si Si Hf O O Hf Hf O Hf O O O O O O Hf O Hf O Hf Hf O O Hf Hf O O O O Hf O O Hf O O O O Hf Hf Hf O Hf O O O O O Hf O O O O O Hf O Hf Hf O Hf O O O Hf O Hf O O O O O Hf O O O O O O O O O O O Ta O Ca O O O Ta O Ta O Ca Ta Ta O O Ta O", "tags": "1010001100100101101101001010101101011000111101100110110100011001010110001221222122211212222212121222111211211122111121211121212211112222212111211111111111111111111111111", "positions_angstrom": [[5.153, 9.365, 10.382], [5.356, 6.507, 5.627], [5.526, 1.576, 8.936], [4.18, 5.397, 5.466], [1.628, 4.806, 5.394], [1.114, 8.47, 7.561], [4.79, 2.386, 10.127], [5.166, 3.924, 12.125], [8.049, 5.33, 5.839], [6.78, 2.412, 8.292], [2.716, 5.093, 12.053], [6.089, 2.103, 5.775], [2.906, 4.525, 7.69], [2.256, 2.126, 12.823], [0.042, 10.028, 5.762], [9.192, 3.392, 11.683], [4.933, 6.476, 12.141], [6.75, 5.894, 5.033], [3.039, 5.572, 8.882], [5.874, 9.334, 11.82], [1.043, 8.726, 5.969], [5.503, 8.033, 9.534], [2.514, 9.02, 5.409], [9.442, 9.755, 8.095], [0.257, 1.864, 9.294], [4.476, 9.098, 7.313], [3.52, 9.342, 10.554], [7.927, 3.803, 6.347], [1.743, 10.112, 12.313], [8.487, 1.21, 6.544], [9.857, 4.33, 10.584], [1.477, 1.312, 10.284], [0.017, 8.71, 8.719], [0.084, 5.453, 11.57], [3.513, 2.834, 5.753], [1.257, 1.168, 11.895], [8.757, 1.767, 11.451], [0.571, 7.324, 5.308], [4.574, 1.642, 6.126], [4.758, 7.742, 8.147], [5.692, 2.527, 11.474], [9.335, 1.37, 9.924], [5.801, 0.106, 9.574], [5.437, 1.34, 12.565], [0.358, 5.767, 5.747], [0.354, 3.462, 9.594], [0.852, 9.183, 10.016], [5.62, 6.753, 7.209], [9.351, 6.058, 8.273], [1.711, 5.822, 9.742], [8.915, 5.053, 9.467], [4.083, 9.208, 5.732], [4.235, 5.163, 9.913], [1.565, 6.007, 11.335], [9.804, 0.37, 6.966], [9.681, 7.406, 9.089], [4.896, 7.964, 5.008], [0.142, 5.61, 7.368], [4.504, 1.344, 7.731], [7.197, 2.406, 11.003], [1.248, 4.339, 14.798], [0.369, 1.413, 7.671], [4.37, 0.25, 5.308], [4.264, 5.12, 11.525], [9.456, 5.36, 5.012], [1.856, 7.551, 11.783], [3.315, 7.041, 8.313], [2.031, 9.024, 11.1], [6.49, 0.082, 12.679], [8.207, 6.273, 7.159], [3.06, 4.377, 6.067], [7.349, 2.369, 6.755], [6.551, 7.868, 18.239], [9.938, 5.428, 23.682], [6.442, 8.235, 23.737], [8.225, 10.521, 19.622], [1.192, 9.386, 23.306], [9.94, 10.678, 23.683], [8.189, 4.136, 23.31], [6.32, 3.521, 16.314], [1.19, 7.916, 21.915], [1.188, 5.392, 21.724], [2.939, 5.428, 23.677], [9.943, 4.029, 19.668], [7.019, 8.323, 16.224], [2.94, 1.553, 22.207], [1.32, 3.824, 17.962], [8.192, 9.385, 23.31], [6.437, 2.986, 23.738], [6.439, 1.549, 22.212], [1.189, 4.136, 23.305], [8.188, 2.665, 21.924], [5.219, 6.173, 17.746], [2.941, 6.802, 22.207], [8.301, 5.262, 19.71], [4.698, 10.642, 21.725], [4.477, 1.217, 18.184], [2.941, 8.238, 23.733], [4.695, 5.393, 21.726], [4.69, 4.136, 23.308], [2.904, 4.001, 19.937], [2.957, 6.51, 19.837], [1.244, 10.374, 19.58], [8.191, 7.915, 21.921], [6.394, 9.21, 19.782], [6.279, 0.698, 16.549], [8.189, 5.389, 21.727], [9.963, 7.976, 18.554], [7.974, 4.79, 16.622], [2.936, 2.557, 18.461], [4.692, 7.917, 21.919], [9.938, 1.55, 22.21], [2.977, 9.29, 19.606], [9.961, 6.559, 20.104], [1.171, 1.477, 15.326], [4.938, 8.98, 17.659], [8.189, 10.64, 21.728], [6.341, 2.132, 17.892], [6.439, 5.426, 23.684], [8.321, 1.398, 18.121], [9.432, 6.202, 15.676], [0.945, 9.094, 17.922], [1.188, 10.642, 21.723], [10.078, 2.525, 18.254], [9.943, 8.238, 23.733], [4.656, 10.324, 19.6], [4.694, 9.386, 23.308], [1.188, 2.665, 21.916], [1.221, 5.137, 19.552], [10.004, 9.283, 20.052], [6.454, 1.315, 19.971], [0.736, 6.375, 17.926], [6.441, 6.8, 22.211], [4.69, 2.667, 21.918], [9.939, 6.801, 22.209], [6.44, 10.676, 23.686], [2.941, 10.679, 23.676], [9.629, 8.949, 14.818], [2.938, 2.988, 23.731], [8.306, 9.016, 18.216], [4.54, 5.312, 19.584], [2.895, 1.308, 20.121], [9.94, 2.988, 23.735], [9.949, 1.307, 20.069], [7.982, 0.5, 12.271], [7.452, 3.953, 18.53], [6.611, 5.807, 15.437], [4.721, 3.738, 18.278], [1.507, 7.37, 15.405], [10.243, 1.317, 12.329], [1.234, 1.32, 18.145], [3.609, 10.292, 15.459], [1.109, 5.772, 16.075], [3.545, 3.086, 16.018], [1.333, 9.692, 14.749], [4.745, 7.965, 14.789], [9.459, 3.579, 16.644], [2.944, 5.588, 16.737], [5.603, 6.663, 13.893], [6.426, 6.371, 20.028], [8.375, 7.715, 15.034], [6.409, 10.043, 14.193], [2.9, 7.893, 17.706], [5.328, 9.794, 15.744], [4.739, 4.752, 16.291], [4.422, 5.178, 14.504], [8.266, 6.413, 18.021], [2.198, 2.719, 14.637], [7.409, 7.298, 13.476]]}, "run_times": ["melt and quench of 2 cells with the learned potential PET-MAD, 64 runs (169 atoms): 2,121 to 4,996 s each on 4 vCPUs (AMD EPYC, Intel Xeon).", "r²SCAN relaxation, 128 runs (169 atoms): 104 to 1,045 s each on 16 vCPUs (AMD EPYC, Intel Xeon).", "HSE06 single point, 4 runs (169 atoms): 406 to 755 s each on 16 vCPUs (AMD EPYC)."]}